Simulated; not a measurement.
{"series": "Oxygen vacancies in amorphous In–Ga oxides", "what_changes": "Ga's share of the cations, and the rate of cooling where the members' names differ in it", "about": "These values are gathered from the members' own records, and the series may have further members that aren't given here. A pair of members is compared in the methods that have both. The methods disagree on it if two put it in opposite orders, each by more than any stated margin, and it's otherwise too close to tell if one is within that margin. Signs are counted likewise. A percentage is null where the mean size is within the margin. Agreement between methods doesn't show that they're right.", "quantities": [{"quantity": "the share of sites that aren't at charge +2 with the Fermi level at the conduction edge, before any hop, in %", "methods_and_checks": ["Plane-wave PAW DFT, in periodic amorphous cells of about 72 metal atoms that a learned potential quenched and r²SCAN relaxed. r²SCAN found the structures, and the hybrids are single points there. DD-PBE0 has 1/ε∞ of exact exchange, and HISS is a double range-separated hybrid. \"HSE06, relaxed\" is no single point, but has each structure converged again in HSE06. At each charge DFT relaxed starting structures about the site, and for a full shell that stayed there a learned potential proposed more. The lowest form at the site was taken, which needn't be the lowest in the cell. Where hops were searched, it then settled, step by step, into any lower minimum that it reaches with its electrons kept, either over less than 0.2 eV or, if that minimum is no hop away, by a way no higher than its lowest hop. Values are for the settled form unless they say otherwise. A vacancy lies at that O site of the perfect film which is left over when all O are matched to those by the least movement, so it can move while trapped electrons stay on some of the same metals. An ionised one often settles at another site, and its main level then includes that move. Annealing, which wasn't done, would let an ionised one find lower sites and the glass close up further about it, and so raise its levels. A formation energy has the Fermi level at the conduction edge, counts O from ½O₂ and H from ½H₂ at rest, and has Kumagai and Oba's correction for a charge's images. A level (q/q′) is the Fermi level at which those charges tie. Levels are counted from the same method's conduction edge in the perfect cell, with its atoms at rest, so a negative one is in the gap and a positive one in the band. A site that traps nothing in r²SCAN counts as a donor in the hybrids too, in which no search was made. From each method's conduction edge, 29 levels lay on average 0.57 eV higher in r²SCAN than in the RPA with G₀W₀'s edge, and 0.40 higher in HSE06 (19 and 14% of G₀W₀'s gap). DD-PBE0's and HISS's differed from the RPA's by 2 and 5% of it (root mean squares), though their gaps are 17% wider. In a larger sample r²SCAN's offset from the RPA was about 60% greater in Ga₂O₃ than in In-rich films, and HSE06's 35% (from seven and eight levels), so both probably understate a fall in levels with Ga. Shallow forms may ionise in a larger cell, and are commonest in films with little Ga. We found no measured thermodynamic level or formation energy of this defect in an amorphous film, so those and their trends with composition are unchecked. In crystalline ZnO, each method makes the vacancy deep, with no stable +1 charge, as is observed. Its filled level's depth there was 32% (1.0 eV) less than its absorption peak's energy in HSE06, which misses our bar of 0.8 eV, and 9 to 11% less in DD-PBE0 and HISS. With no bar set, 53 neutral vacancies' filled levels in amorphous InGaZnO₄ were compared with the mean optical depths of states in two sorts of transistor, which were put down to vacancies only by comparison with DFT. On average HSE06's were 17 and 31% too shallow, DD-PBE0's 36 and 13% too deep, and HISS's within 15%. HSE06's gap of amorphous InGaZnO₄ is 21% under measured ones, and DD-PBE0's and HISS's are 8 to 9% over."], "members": [{"member": "In:Ga:Zn = 1:0:0, cooled at 30 K/ps", "note": "Of 28 sites.", "r²SCAN": 0.0, "HSE06": 0.0, "DD-PBE0": 18.0, "HISS": 18.0}, {"member": "In:Ga:Zn = 3:1:0, cooled at 10 K/ps", "note": "Of 32 sites.", "r²SCAN": 0.0, "HSE06": 3.0, "DD-PBE0": 31.0, "HISS": 22.0}, {"member": "In:Ga:Zn = 2:1:0, cooled at 10 K/ps", "note": "Of 32 sites.", "r²SCAN": 3.0, "HSE06": 9.0, "DD-PBE0": 34.0, "HISS": 38.0}, {"member": "In:Ga:Zn = 1:1:0, cooled at 10 K/ps", "note": "Of 32 sites.", "r²SCAN": 9.0, "HSE06": 19.0, "DD-PBE0": 62.0, "HISS": 41.0}, {"member": "In:Ga:Zn = 1:2:0, cooled at 10 K/ps", "note": "Of 32 sites.", "r²SCAN": 28.0, "HSE06": 41.0, "DD-PBE0": 69.0, "HISS": 62.0}, {"member": "In:Ga:Zn = 1:5:0, cooled at 10 K/ps", "note": "Of 32 sites.", "r²SCAN": 22.0, "HSE06": 41.0, "DD-PBE0": 100.0, "HISS": 91.0}, {"member": "In:Ga:Zn = 0:1:0, cooled at 10 K/ps", "note": "Of 32 sites.", "r²SCAN": 69.0, "HSE06": 91.0, "DD-PBE0": 100.0, "HISS": 100.0}], "agreement": {"margin": 13.0, "all methods": {"on_each_member's_sign": {"agree": 3, "disagree": 0, "too_close_to_tell": 4}, "on_each_pair's_order": {"agree": 11, "disagree": 0, "too_close_to_tell": 10}}, "HSE06 against r²SCAN": {"on_each_member's_sign": {"agree": 3, "disagree": 0, "too_close_to_tell": 4}, "on_each_pair's_order": {"agree": 13, "disagree": 0, "too_close_to_tell": 8}, "mean_difference": 10.4, "mean_absolute_difference_as_percent_of_the_mean_size": 55.7, "mean_absolute_difference_in_changes_between_members_as_percent_of_their_mean_size": 37.2}, "DD-PBE0 against r²SCAN": {"on_each_member's_sign": {"agree": 3, "disagree": 0, "too_close_to_tell": 4}, "on_each_pair's_order": {"agree": 11, "disagree": 0, "too_close_to_tell": 10}, "mean_difference": 40.4, "mean_absolute_difference_as_percent_of_the_mean_size": 216.0, "mean_absolute_difference_in_changes_between_members_as_percent_of_their_mean_size": 83.0}, "HISS against r²SCAN": {"on_each_member's_sign": {"agree": 3, "disagree": 0, "too_close_to_tell": 4}, "on_each_pair's_order": {"agree": 12, "disagree": 0, "too_close_to_tell": 9}, "mean_difference": 34.4, "mean_absolute_difference_as_percent_of_the_mean_size": 184.0, "mean_absolute_difference_in_changes_between_members_as_percent_of_their_mean_size": 64.5}}}, {"quantity": "the mean over sites of the level (+2/0) from the conduction edge, in eV", "methods_and_checks": ["Plane-wave PAW DFT, in periodic amorphous cells of about 72 metal atoms that a learned potential quenched and r²SCAN relaxed. r²SCAN found the structures, and the hybrids are single points there. DD-PBE0 has 1/ε∞ of exact exchange, and HISS is a double range-separated hybrid. \"HSE06, relaxed\" is no single point, but has each structure converged again in HSE06. At each charge DFT relaxed starting structures about the site, and for a full shell that stayed there a learned potential proposed more. The lowest form at the site was taken, which needn't be the lowest in the cell. Where hops were searched, it then settled, step by step, into any lower minimum that it reaches with its electrons kept, either over less than 0.2 eV or, if that minimum is no hop away, by a way no higher than its lowest hop. Values are for the settled form unless they say otherwise. A vacancy lies at that O site of the perfect film which is left over when all O are matched to those by the least movement, so it can move while trapped electrons stay on some of the same metals. An ionised one often settles at another site, and its main level then includes that move. Annealing, which wasn't done, would let an ionised one find lower sites and the glass close up further about it, and so raise its levels. A formation energy has the Fermi level at the conduction edge, counts O from ½O₂ and H from ½H₂ at rest, and has Kumagai and Oba's correction for a charge's images. A level (q/q′) is the Fermi level at which those charges tie. Levels are counted from the same method's conduction edge in the perfect cell, with its atoms at rest, so a negative one is in the gap and a positive one in the band. A site that has no such form, as one that traps nothing, has no value. Two sites of a cell that give the same values, as where they lead to one form, count once. The methods share their sites, so they can agree on a difference that is only the sites' scatter, and the margin is only about one standard error of a difference. From each method's conduction edge, 29 levels lay on average 0.57 eV higher in r²SCAN than in the RPA with G₀W₀'s edge, and 0.40 higher in HSE06 (19 and 14% of G₀W₀'s gap). DD-PBE0's and HISS's differed from the RPA's by 2 and 5% of it (root mean squares), though their gaps are 17% wider. In a larger sample r²SCAN's offset from the RPA was about 60% greater in Ga₂O₃ than in In-rich films, and HSE06's 35% (from seven and eight levels), so both probably understate a fall in levels with Ga. Shallow forms may ionise in a larger cell, and are commonest in films with little Ga. We found no measured thermodynamic level or formation energy of this defect in an amorphous film, so those and their trends with composition are unchecked. In crystalline ZnO, each method makes the vacancy deep, with no stable +1 charge, as is observed. Its filled level's depth there was 32% (1.0 eV) less than its absorption peak's energy in HSE06, which misses our bar of 0.8 eV, and 9 to 11% less in DD-PBE0 and HISS. With no bar set, 53 neutral vacancies' filled levels in amorphous InGaZnO₄ were compared with the mean optical depths of states in two sorts of transistor, which were put down to vacancies only by comparison with DFT. On average HSE06's were 17 and 31% too shallow, DD-PBE0's 36 and 13% too deep, and HISS's within 15%. HSE06's gap of amorphous InGaZnO₄ is 21% under measured ones, and DD-PBE0's and HISS's are 8 to 9% over."], "members": [{"member": "In:Ga:Zn = 1:0:0, cooled at 30 K/ps", "note": "Over 21 of 28 sites, with a standard error of about 0.07. It leaves out the 7 at which r²SCAN traps nothing, which probably lowers it. At 1 of the film's sites the form at charge 0 lies over 1 eV above another trap that its search found, and such sites raise the mean. At 15 of those 21 sites it rests on a form that is shallow in r²SCAN, with a filled level over the conduction edge or within 0.3 eV of it, and half or more of such forms ionised in a larger cell.", "r²SCAN": 0.69, "HSE06": 0.58, "DD-PBE0": 0.3, "HISS": 0.31}, {"member": "In:Ga:Zn = 3:1:0, cooled at 10 K/ps", "note": "Over 23 of 32 sites, with a standard error of about 0.06. It leaves out the 4 at which r²SCAN traps nothing, and so is probably too deep for the film as a whole. At 9 of those 23 sites it rests on a form that is shallow in r²SCAN, with a filled level over the conduction edge or within 0.3 eV of it, and half or more of such forms ionised in a larger cell.", "r²SCAN": 0.64, "HSE06": 0.5, "DD-PBE0": 0.19, "HISS": 0.21, "HSE06, relaxed": 0.46}, {"member": "In:Ga:Zn = 2:1:0, cooled at 10 K/ps", "note": "Over 25 of 32 sites, with a standard error of about 0.08. It leaves out the 3 at which r²SCAN traps nothing, which probably lowers it. At 1 of the film's sites the form at charge 0 lies over 1 eV above another trap that its search found, and such sites raise the mean. At 7 of those 25 sites it rests on a form that is shallow in r²SCAN, with a filled level over the conduction edge or within 0.3 eV of it, and half or more of such forms ionised in a larger cell.", "r²SCAN": 0.65, "HSE06": 0.5, "DD-PBE0": 0.17, "HISS": 0.23, "HSE06, relaxed": 0.46}, {"member": "In:Ga:Zn = 1:1:0, cooled at 10 K/ps", "note": "Over 30 of 32 sites, with a standard error of about 0.08. At 1 of those 30 sites it rests on a form that is shallow in r²SCAN, with a filled level over the conduction edge or within 0.3 eV of it, and half or more of such forms ionised in a larger cell.", "r²SCAN": 0.51, "HSE06": 0.33, "DD-PBE0": -0.05, "HISS": 0.05, "HSE06, relaxed": 0.3}, {"member": "In:Ga:Zn = 1:2:0, cooled at 10 K/ps", "note": "Over 32 of 32 sites, with a standard error of about 0.09. At 1 of those 32 sites it rests on a form that is shallow in r²SCAN, with a filled level over the conduction edge or within 0.3 eV of it, and half or more of such forms ionised in a larger cell.", "r²SCAN": 0.29, "HSE06": 0.07, "DD-PBE0": -0.35, "HISS": -0.25, "HSE06, relaxed": 0.04}, {"member": "In:Ga:Zn = 1:5:0, cooled at 10 K/ps", "note": "Over 31 of 32 sites, with a standard error of about 0.07.", "r²SCAN": 0.12, "HSE06": -0.1, "DD-PBE0": -0.57, "HISS": -0.42, "HSE06, relaxed": -0.13}, {"member": "In:Ga:Zn = 0:1:0, cooled at 10 K/ps", "note": "Over 31 of 32 sites, with a standard error of about 0.07.", "r²SCAN": -0.23, "HSE06": -0.49, "DD-PBE0": -1.01, "HISS": -0.85, "HSE06, relaxed": -0.51}], "agreement": {"margin": 0.13, "all methods": {"on_each_member's_sign": {"agree": 4, "disagree": 1, "too_close_to_tell": 2}, "on_each_pair's_order": {"agree": 17, "disagree": 0, "too_close_to_tell": 4}}, "HSE06 against r²SCAN": {"on_each_member's_sign": {"agree": 5, "disagree": 0, "too_close_to_tell": 2}, "on_each_pair's_order": {"agree": 17, "disagree": 0, "too_close_to_tell": 4}, "mean_difference": -0.183, "mean_absolute_difference_as_percent_of_the_mean_size": 40.9, "mean_absolute_difference_in_changes_between_members_as_percent_of_their_mean_size": 16.3}, "DD-PBE0 against r²SCAN": {"on_each_member's_sign": {"agree": 4, "disagree": 1, "too_close_to_tell": 2}, "on_each_pair's_order": {"agree": 17, "disagree": 0, "too_close_to_tell": 4}, "mean_difference": -0.57, "mean_absolute_difference_as_percent_of_the_mean_size": 127.5, "mean_absolute_difference_in_changes_between_members_as_percent_of_their_mean_size": 43.4}, "HISS against r²SCAN": {"on_each_member's_sign": {"agree": 4, "disagree": 1, "too_close_to_tell": 2}, "on_each_pair's_order": {"agree": 17, "disagree": 0, "too_close_to_tell": 4}, "mean_difference": -0.484, "mean_absolute_difference_as_percent_of_the_mean_size": 108.3, "mean_absolute_difference_in_changes_between_members_as_percent_of_their_mean_size": 25.7}, "HSE06, relaxed against r²SCAN": {"on_each_member's_sign": {"agree": 4, "disagree": 0, "too_close_to_tell": 2}, "on_each_pair's_order": {"agree": 13, "disagree": 0, "too_close_to_tell": 2}, "mean_difference": -0.227, "mean_absolute_difference_as_percent_of_the_mean_size": 55.7, "mean_absolute_difference_in_changes_between_members_as_percent_of_their_mean_size": 11.7}}}, {"quantity": "the mean over sites of the level (+2/0) from the conduction edge once each charge has made the most downhill of its lowest few hops, if any, in eV", "methods_and_checks": ["Plane-wave PAW DFT, in periodic amorphous cells of about 72 metal atoms that a learned potential quenched and r²SCAN relaxed. r²SCAN found the structures, and the hybrids are single points there. DD-PBE0 has 1/ε∞ of exact exchange, and HISS is a double range-separated hybrid. \"HSE06, relaxed\" is no single point, but has each structure converged again in HSE06. At each charge DFT relaxed starting structures about the site, and for a full shell that stayed there a learned potential proposed more. The lowest form at the site was taken, which needn't be the lowest in the cell. Where hops were searched, it then settled, step by step, into any lower minimum that it reaches with its electrons kept, either over less than 0.2 eV or, if that minimum is no hop away, by a way no higher than its lowest hop. Values are for the settled form unless they say otherwise. A vacancy lies at that O site of the perfect film which is left over when all O are matched to those by the least movement, so it can move while trapped electrons stay on some of the same metals. An ionised one often settles at another site, and its main level then includes that move. Annealing, which wasn't done, would let an ionised one find lower sites and the glass close up further about it, and so raise its levels. A formation energy has the Fermi level at the conduction edge, counts O from ½O₂ and H from ½H₂ at rest, and has Kumagai and Oba's correction for a charge's images. A level (q/q′) is the Fermi level at which those charges tie. Levels are counted from the same method's conduction edge in the perfect cell, with its atoms at rest, so a negative one is in the gap and a positive one in the band. A site that has no such form, as one that traps nothing, has no value. Two sites of a cell that give the same values, as where they lead to one form, count once. The methods share their sites, so they can agree on a difference that is only the sites' scatter, and the margin is only about one standard error of a difference. From each method's conduction edge, 29 levels lay on average 0.57 eV higher in r²SCAN than in the RPA with G₀W₀'s edge, and 0.40 higher in HSE06 (19 and 14% of G₀W₀'s gap). DD-PBE0's and HISS's differed from the RPA's by 2 and 5% of it (root mean squares), though their gaps are 17% wider. In a larger sample r²SCAN's offset from the RPA was about 60% greater in Ga₂O₃ than in In-rich films, and HSE06's 35% (from seven and eight levels), so both probably understate a fall in levels with Ga. Shallow forms may ionise in a larger cell, and are commonest in films with little Ga. We found no measured thermodynamic level or formation energy of this defect in an amorphous film, so those and their trends with composition are unchecked. In crystalline ZnO, each method makes the vacancy deep, with no stable +1 charge, as is observed. Its filled level's depth there was 32% (1.0 eV) less than its absorption peak's energy in HSE06, which misses our bar of 0.8 eV, and 9 to 11% less in DD-PBE0 and HISS. With no bar set, 53 neutral vacancies' filled levels in amorphous InGaZnO₄ were compared with the mean optical depths of states in two sorts of transistor, which were put down to vacancies only by comparison with DFT. On average HSE06's were 17 and 31% too shallow, DD-PBE0's 36 and 13% too deep, and HISS's within 15%. HSE06's gap of amorphous InGaZnO₄ is 21% under measured ones, and DD-PBE0's and HISS's are 8 to 9% over."], "members": [{"member": "In:Ga:Zn = 1:0:0, cooled at 30 K/ps", "note": "Over 21 of 28 sites, with a standard error of about 0.05. It leaves out the 7 at which r²SCAN traps nothing, which probably lowers it. At 1 of the film's sites the form at charge 0 lies over 1 eV above another trap that its search found, and such sites raise the mean. At 15 of those 21 sites it rests on a form that is shallow in r²SCAN, with a filled level over the conduction edge or within 0.3 eV of it, and half or more of such forms ionised in a larger cell.", "r²SCAN": 0.91, "HSE06": 0.8, "DD-PBE0": 0.53, "HISS": 0.54}, {"member": "In:Ga:Zn = 3:1:0, cooled at 10 K/ps", "note": "Over 23 of 32 sites, with a standard error of about 0.07. It leaves out the 4 at which r²SCAN traps nothing, and so is probably too deep for the film as a whole. At 9 of those 23 sites it rests on a form that is shallow in r²SCAN, with a filled level over the conduction edge or within 0.3 eV of it, and half or more of such forms ionised in a larger cell.", "r²SCAN": 0.81, "HSE06": 0.67, "DD-PBE0": 0.36, "HISS": 0.4, "HSE06, relaxed": 0.63}, {"member": "In:Ga:Zn = 2:1:0, cooled at 10 K/ps", "note": "Over 24 of 32 sites, with a standard error of about 0.06. It leaves out the 3 at which r²SCAN traps nothing, which probably lowers it. At 1 of the film's sites the form at charge 0 lies over 1 eV above another trap that its search found, and such sites raise the mean. At 7 of those 24 sites it rests on a form that is shallow in r²SCAN, with a filled level over the conduction edge or within 0.3 eV of it, and half or more of such forms ionised in a larger cell.", "r²SCAN": 0.79, "HSE06": 0.64, "DD-PBE0": 0.31, "HISS": 0.36, "HSE06, relaxed": 0.6}, {"member": "In:Ga:Zn = 1:1:0, cooled at 10 K/ps", "note": "Over 31 of 32 sites, with a standard error of about 0.07. At 1 of those 31 sites it rests on a form that is shallow in r²SCAN, with a filled level over the conduction edge or within 0.3 eV of it, and half or more of such forms ionised in a larger cell.", "r²SCAN": 0.52, "HSE06": 0.35, "DD-PBE0": -0.03, "HISS": 0.07, "HSE06, relaxed": 0.31}, {"member": "In:Ga:Zn = 1:2:0, cooled at 10 K/ps", "note": "Over 32 of 32 sites, with a standard error of about 0.07. At 1 of those 32 sites it rests on a form that is shallow in r²SCAN, with a filled level over the conduction edge or within 0.3 eV of it, and half or more of such forms ionised in a larger cell.", "r²SCAN": 0.4, "HSE06": 0.19, "DD-PBE0": -0.24, "HISS": -0.12, "HSE06, relaxed": 0.16}, {"member": "In:Ga:Zn = 1:5:0, cooled at 10 K/ps", "note": "Over 32 of 32 sites, with a standard error of about 0.05.", "r²SCAN": 0.3, "HSE06": 0.08, "DD-PBE0": -0.39, "HISS": -0.21, "HSE06, relaxed": 0.05}, {"member": "In:Ga:Zn = 0:1:0, cooled at 10 K/ps", "note": "Over 30 of 32 sites, with a standard error of about 0.06.", "r²SCAN": -0.06, "HSE06": -0.31, "DD-PBE0": -0.83, "HISS": -0.66, "HSE06, relaxed": -0.34}], "agreement": {"margin": 0.11, "all methods": {"on_each_member's_sign": {"agree": 3, "disagree": 2, "too_close_to_tell": 2}, "on_each_pair's_order": {"agree": 18, "disagree": 0, "too_close_to_tell": 3}}, "HSE06 against r²SCAN": {"on_each_member's_sign": {"agree": 5, "disagree": 0, "too_close_to_tell": 2}, "on_each_pair's_order": {"agree": 18, "disagree": 0, "too_close_to_tell": 3}, "mean_difference": -0.179, "mean_absolute_difference_as_percent_of_the_mean_size": 33.0, "mean_absolute_difference_in_changes_between_members_as_percent_of_their_mean_size": 14.8}, "DD-PBE0 against r²SCAN": {"on_each_member's_sign": {"agree": 3, "disagree": 2, "too_close_to_tell": 2}, "on_each_pair's_order": {"agree": 18, "disagree": 0, "too_close_to_tell": 3}, "mean_difference": -0.566, "mean_absolute_difference_as_percent_of_the_mean_size": 104.5, "mean_absolute_difference_in_changes_between_members_as_percent_of_their_mean_size": 41.9}, "HISS against r²SCAN": {"on_each_member's_sign": {"agree": 3, "disagree": 2, "too_close_to_tell": 2}, "on_each_pair's_order": {"agree": 18, "disagree": 0, "too_close_to_tell": 3}, "mean_difference": -0.47, "mean_absolute_difference_as_percent_of_the_mean_size": 86.8, "mean_absolute_difference_in_changes_between_members_as_percent_of_their_mean_size": 22.9}, "HSE06, relaxed against r²SCAN": {"on_each_member's_sign": {"agree": 4, "disagree": 0, "too_close_to_tell": 2}, "on_each_pair's_order": {"agree": 13, "disagree": 0, "too_close_to_tell": 2}, "mean_difference": -0.225, "mean_absolute_difference_as_percent_of_the_mean_size": 46.9, "mean_absolute_difference_in_changes_between_members_as_percent_of_their_mean_size": 12.0}}}, {"quantity": "the mean over sites of the level (+2/0) from the conduction edge with both charges at the chosen site, before any settling elsewhere, in eV", "methods_and_checks": ["Plane-wave PAW DFT, in periodic amorphous cells of about 72 metal atoms that a learned potential quenched and r²SCAN relaxed. r²SCAN found the structures, and the hybrids are single points there. DD-PBE0 has 1/ε∞ of exact exchange, and HISS is a double range-separated hybrid. \"HSE06, relaxed\" is no single point, but has each structure converged again in HSE06. At each charge DFT relaxed starting structures about the site, and for a full shell that stayed there a learned potential proposed more. The lowest form at the site was taken, which needn't be the lowest in the cell. Where hops were searched, it then settled, step by step, into any lower minimum that it reaches with its electrons kept, either over less than 0.2 eV or, if that minimum is no hop away, by a way no higher than its lowest hop. Values are for the settled form unless they say otherwise. A vacancy lies at that O site of the perfect film which is left over when all O are matched to those by the least movement, so it can move while trapped electrons stay on some of the same metals. An ionised one often settles at another site, and its main level then includes that move. Annealing, which wasn't done, would let an ionised one find lower sites and the glass close up further about it, and so raise its levels. A formation energy has the Fermi level at the conduction edge, counts O from ½O₂ and H from ½H₂ at rest, and has Kumagai and Oba's correction for a charge's images. A level (q/q′) is the Fermi level at which those charges tie. Levels are counted from the same method's conduction edge in the perfect cell, with its atoms at rest, so a negative one is in the gap and a positive one in the band. A site that has no such form, as one that traps nothing, has no value. Two sites of a cell that give the same values, as where they lead to one form, count once. The methods share their sites, so they can agree on a difference that is only the sites' scatter, and the margin is only about one standard error of a difference. From each method's conduction edge, 29 levels lay on average 0.57 eV higher in r²SCAN than in the RPA with G₀W₀'s edge, and 0.40 higher in HSE06 (19 and 14% of G₀W₀'s gap). DD-PBE0's and HISS's differed from the RPA's by 2 and 5% of it (root mean squares), though their gaps are 17% wider. In a larger sample r²SCAN's offset from the RPA was about 60% greater in Ga₂O₃ than in In-rich films, and HSE06's 35% (from seven and eight levels), so both probably understate a fall in levels with Ga. Shallow forms may ionise in a larger cell, and are commonest in films with little Ga. We found no measured thermodynamic level or formation energy of this defect in an amorphous film, so those and their trends with composition are unchecked. In crystalline ZnO, each method makes the vacancy deep, with no stable +1 charge, as is observed. Its filled level's depth there was 32% (1.0 eV) less than its absorption peak's energy in HSE06, which misses our bar of 0.8 eV, and 9 to 11% less in DD-PBE0 and HISS. With no bar set, 53 neutral vacancies' filled levels in amorphous InGaZnO₄ were compared with the mean optical depths of states in two sorts of transistor, which were put down to vacancies only by comparison with DFT. On average HSE06's were 17 and 31% too shallow, DD-PBE0's 36 and 13% too deep, and HISS's within 15%. HSE06's gap of amorphous InGaZnO₄ is 21% under measured ones, and DD-PBE0's and HISS's are 8 to 9% over."], "members": [{"member": "In:Ga:Zn = 1:0:0, cooled at 30 K/ps", "note": "Over 20 of 28 sites, with a standard error of about 0.07. It leaves out the 7 at which r²SCAN traps nothing, which probably lowers it. At 1 of the film's sites the form at charge 0 lies over 1 eV above another trap that its search found, and such sites raise the mean. At 14 of those 20 sites it rests on a form that is shallow in r²SCAN, with a filled level over the conduction edge or within 0.3 eV of it, and half or more of such forms ionised in a larger cell.", "r²SCAN": 0.56, "HSE06": 0.45, "DD-PBE0": 0.18, "HISS": 0.18}, {"member": "In:Ga:Zn = 3:1:0, cooled at 10 K/ps", "note": "Over 24 of 32 sites, with a standard error of about 0.06. It leaves out the 4 at which r²SCAN traps nothing, and so is probably too deep for the film as a whole. At 10 of those 24 sites it rests on a form that is shallow in r²SCAN, with a filled level over the conduction edge or within 0.3 eV of it, and half or more of such forms ionised in a larger cell.", "r²SCAN": 0.36, "HSE06": 0.21, "DD-PBE0": -0.1, "HISS": -0.09, "HSE06, relaxed": 0.17}, {"member": "In:Ga:Zn = 2:1:0, cooled at 10 K/ps", "note": "Over 29 of 32 sites, with a standard error of about 0.06. It leaves out the 3 at which r²SCAN traps nothing, which probably lowers it. At 1 of the film's sites the form at charge 0 lies over 1 eV above another trap that its search found, and such sites raise the mean. At 8 of those 29 sites it rests on a form that is shallow in r²SCAN, with a filled level over the conduction edge or within 0.3 eV of it, and half or more of such forms ionised in a larger cell.", "r²SCAN": 0.41, "HSE06": 0.25, "DD-PBE0": -0.08, "HISS": -0.05}, {"member": "In:Ga:Zn = 1:1:0, cooled at 10 K/ps", "note": "Over 28 of 32 sites, with a standard error of about 0.07. At 1 of those 28 sites it rests on a form that is shallow in r²SCAN, with a filled level over the conduction edge or within 0.3 eV of it, and half or more of such forms ionised in a larger cell.", "r²SCAN": 0.17, "HSE06": -0.02, "DD-PBE0": -0.41, "HISS": -0.34, "HSE06, relaxed": -0.06}, {"member": "In:Ga:Zn = 1:2:0, cooled at 10 K/ps", "note": "Over 31 of 32 sites, with a standard error of about 0.08. At 1 of those 31 sites it rests on a form that is shallow in r²SCAN, with a filled level over the conduction edge or within 0.3 eV of it, and half or more of such forms ionised in a larger cell.", "r²SCAN": 0.01, "HSE06": -0.22, "DD-PBE0": -0.65, "HISS": -0.57, "HSE06, relaxed": -0.25}, {"member": "In:Ga:Zn = 1:5:0, cooled at 10 K/ps", "note": "Over 30 of 32 sites, with a standard error of about 0.09.", "r²SCAN": -0.08, "HSE06": -0.31, "DD-PBE0": -0.79, "HISS": -0.65, "HSE06, relaxed": -0.34}, {"member": "In:Ga:Zn = 0:1:0, cooled at 10 K/ps", "note": "Over 30 of 32 sites, with a standard error of about 0.06.", "r²SCAN": -0.5, "HSE06": -0.75, "DD-PBE0": -1.27, "HISS": -1.11, "HSE06, relaxed": -0.78}], "agreement": {"margin": 0.12, "all methods": {"on_each_member's_sign": {"agree": 2, "disagree": 1, "too_close_to_tell": 4}, "on_each_pair's_order": {"agree": 19, "disagree": 0, "too_close_to_tell": 2}}, "HSE06 against r²SCAN": {"on_each_member's_sign": {"agree": 4, "disagree": 0, "too_close_to_tell": 3}, "on_each_pair's_order": {"agree": 19, "disagree": 0, "too_close_to_tell": 2}, "mean_difference": -0.189, "mean_absolute_difference_as_percent_of_the_mean_size": 63.2, "mean_absolute_difference_in_changes_between_members_as_percent_of_their_mean_size": 14.4}, "DD-PBE0 against r²SCAN": {"on_each_member's_sign": {"agree": 2, "disagree": 1, "too_close_to_tell": 4}, "on_each_pair's_order": {"agree": 19, "disagree": 0, "too_close_to_tell": 2}, "mean_difference": -0.579, "mean_absolute_difference_as_percent_of_the_mean_size": 193.8, "mean_absolute_difference_in_changes_between_members_as_percent_of_their_mean_size": 40.8}, "HISS against r²SCAN": {"on_each_member's_sign": {"agree": 2, "disagree": 1, "too_close_to_tell": 4}, "on_each_pair's_order": {"agree": 19, "disagree": 0, "too_close_to_tell": 2}, "mean_difference": -0.509, "mean_absolute_difference_as_percent_of_the_mean_size": 170.3, "mean_absolute_difference_in_changes_between_members_as_percent_of_their_mean_size": 23.5}, "HSE06, relaxed against r²SCAN": {"on_each_member's_sign": {"agree": 2, "disagree": 0, "too_close_to_tell": 3}, "on_each_pair's_order": {"agree": 9, "disagree": 0, "too_close_to_tell": 1}, "mean_difference": -0.244, "mean_absolute_difference_as_percent_of_the_mean_size": 108.9, "mean_absolute_difference_in_changes_between_members_as_percent_of_their_mean_size": 10.7}}}, {"quantity": "the mean over sites of the formation energy at charge +2, in eV", "methods_and_checks": ["Plane-wave PAW DFT, in periodic amorphous cells of about 72 metal atoms that a learned potential quenched and r²SCAN relaxed. r²SCAN found the structures, and the hybrids are single points there. DD-PBE0 has 1/ε∞ of exact exchange, and HISS is a double range-separated hybrid. \"HSE06, relaxed\" is no single point, but has each structure converged again in HSE06. At each charge DFT relaxed starting structures about the site, and for a full shell that stayed there a learned potential proposed more. The lowest form at the site was taken, which needn't be the lowest in the cell. Where hops were searched, it then settled, step by step, into any lower minimum that it reaches with its electrons kept, either over less than 0.2 eV or, if that minimum is no hop away, by a way no higher than its lowest hop. Values are for the settled form unless they say otherwise. A vacancy lies at that O site of the perfect film which is left over when all O are matched to those by the least movement, so it can move while trapped electrons stay on some of the same metals. An ionised one often settles at another site, and its main level then includes that move. Annealing, which wasn't done, would let an ionised one find lower sites and the glass close up further about it, and so raise its levels. A formation energy has the Fermi level at the conduction edge, counts O from ½O₂ and H from ½H₂ at rest, and has Kumagai and Oba's correction for a charge's images. A level (q/q′) is the Fermi level at which those charges tie. Levels are counted from the same method's conduction edge in the perfect cell, with its atoms at rest, so a negative one is in the gap and a positive one in the band. A site that has no such form, as one that traps nothing, has no value. Two sites of a cell that give the same values, as where they lead to one form, count once. The methods share their sites, so they can agree on a difference that is only the sites' scatter, and the margin is only about one standard error of a difference. From each method's conduction edge, 29 levels lay on average 0.57 eV higher in r²SCAN than in the RPA with G₀W₀'s edge, and 0.40 higher in HSE06 (19 and 14% of G₀W₀'s gap). DD-PBE0's and HISS's differed from the RPA's by 2 and 5% of it (root mean squares), though their gaps are 17% wider. In a larger sample r²SCAN's offset from the RPA was about 60% greater in Ga₂O₃ than in In-rich films, and HSE06's 35% (from seven and eight levels), so both probably understate a fall in levels with Ga. Shallow forms may ionise in a larger cell, and are commonest in films with little Ga. We found no measured thermodynamic level or formation energy of this defect in an amorphous film, so those and their trends with composition are unchecked. In crystalline ZnO, each method makes the vacancy deep, with no stable +1 charge, as is observed. Its filled level's depth there was 32% (1.0 eV) less than its absorption peak's energy in HSE06, which misses our bar of 0.8 eV, and 9 to 11% less in DD-PBE0 and HISS. With no bar set, 53 neutral vacancies' filled levels in amorphous InGaZnO₄ were compared with the mean optical depths of states in two sorts of transistor, which were put down to vacancies only by comparison with DFT. On average HSE06's were 17 and 31% too shallow, DD-PBE0's 36 and 13% too deep, and HISS's within 15%. HSE06's gap of amorphous InGaZnO₄ is 21% under measured ones, and DD-PBE0's and HISS's are 8 to 9% over."], "members": [{"member": "In:Ga:Zn = 1:0:0, cooled at 30 K/ps", "note": "Over 27 of 28 sites, with a standard error of about 0.12.", "r²SCAN": 1.82, "HSE06": 1.85, "DD-PBE0": 2.41, "HISS": 2.89, "HSE06, relaxed": 1.91}, {"member": "In:Ga:Zn = 3:1:0, cooled at 10 K/ps", "note": "Over 29 of 32 sites, with a standard error of about 0.11.", "r²SCAN": 2.4, "HSE06": 2.47, "DD-PBE0": 3.13, "HISS": 3.53, "HSE06, relaxed": 2.53}, {"member": "In:Ga:Zn = 2:1:0, cooled at 10 K/ps", "note": "Over 30 of 32 sites, with a standard error of about 0.14.", "r²SCAN": 2.32, "HSE06": 2.41, "DD-PBE0": 3.1, "HISS": 3.43, "HSE06, relaxed": 2.49}, {"member": "In:Ga:Zn = 1:1:0, cooled at 10 K/ps", "note": "Over 31 of 32 sites, with a standard error of about 0.14.", "r²SCAN": 2.73, "HSE06": 2.89, "DD-PBE0": 3.73, "HISS": 3.94, "HSE06, relaxed": 2.96}, {"member": "In:Ga:Zn = 1:2:0, cooled at 10 K/ps", "note": "Over 31 of 32 sites, with a standard error of about 0.16.", "r²SCAN": 3.3, "HSE06": 3.52, "DD-PBE0": 4.43, "HISS": 4.56, "HSE06, relaxed": 3.58}, {"member": "In:Ga:Zn = 1:5:0, cooled at 10 K/ps", "note": "Over 31 of 32 sites, with a standard error of about 0.15.", "r²SCAN": 3.79, "HSE06": 4.04, "DD-PBE0": 5.09, "HISS": 5.07, "HSE06, relaxed": 4.11}, {"member": "In:Ga:Zn = 0:1:0, cooled at 10 K/ps", "note": "Over 31 of 32 sites, with a standard error of about 0.13.", "r²SCAN": 4.57, "HSE06": 4.89, "DD-PBE0": 6.03, "HISS": 5.98, "HSE06, relaxed": 4.94}], "agreement": {"margin": 0.23, "all methods": {"on_each_member's_sign": {"agree": 7, "disagree": 0}, "on_each_pair's_order": {"agree": 20, "disagree": 0, "too_close_to_tell": 1}}, "HSE06 against r²SCAN": {"on_each_member's_sign": {"agree": 7, "disagree": 0}, "on_each_pair's_order": {"agree": 20, "disagree": 0, "too_close_to_tell": 1}, "mean_difference": 0.163, "mean_absolute_difference_as_percent_of_the_mean_size": 5.4, "mean_absolute_difference_in_changes_between_members_as_percent_of_their_mean_size": 11.2}, "DD-PBE0 against r²SCAN": {"on_each_member's_sign": {"agree": 7, "disagree": 0}, "on_each_pair's_order": {"agree": 20, "disagree": 0, "too_close_to_tell": 1}, "mean_difference": 0.999, "mean_absolute_difference_as_percent_of_the_mean_size": 33.4, "mean_absolute_difference_in_changes_between_members_as_percent_of_their_mean_size": 33.9}, "HISS against r²SCAN": {"on_each_member's_sign": {"agree": 7, "disagree": 0}, "on_each_pair's_order": {"agree": 20, "disagree": 0, "too_close_to_tell": 1}, "mean_difference": 1.21, "mean_absolute_difference_as_percent_of_the_mean_size": 40.5, "mean_absolute_difference_in_changes_between_members_as_percent_of_their_mean_size": 12.3}, "HSE06, relaxed against r²SCAN": {"on_each_member's_sign": {"agree": 7, "disagree": 0}, "on_each_pair's_order": {"agree": 20, "disagree": 0, "too_close_to_tell": 1}, "mean_difference": 0.227, "mean_absolute_difference_as_percent_of_the_mean_size": 7.6, "mean_absolute_difference_in_changes_between_members_as_percent_of_their_mean_size": 11.0}}}, {"quantity": "the mean over sites of the formation energy at charge 0, in eV", "methods_and_checks": ["Plane-wave PAW DFT, in periodic amorphous cells of about 72 metal atoms that a learned potential quenched and r²SCAN relaxed. r²SCAN found the structures, and the hybrids are single points there. DD-PBE0 has 1/ε∞ of exact exchange, and HISS is a double range-separated hybrid. \"HSE06, relaxed\" is no single point, but has each structure converged again in HSE06. At each charge DFT relaxed starting structures about the site, and for a full shell that stayed there a learned potential proposed more. The lowest form at the site was taken, which needn't be the lowest in the cell. Where hops were searched, it then settled, step by step, into any lower minimum that it reaches with its electrons kept, either over less than 0.2 eV or, if that minimum is no hop away, by a way no higher than its lowest hop. Values are for the settled form unless they say otherwise. A vacancy lies at that O site of the perfect film which is left over when all O are matched to those by the least movement, so it can move while trapped electrons stay on some of the same metals. An ionised one often settles at another site, and its main level then includes that move. Annealing, which wasn't done, would let an ionised one find lower sites and the glass close up further about it, and so raise its levels. A formation energy has the Fermi level at the conduction edge, counts O from ½O₂ and H from ½H₂ at rest, and has Kumagai and Oba's correction for a charge's images. A level (q/q′) is the Fermi level at which those charges tie. Levels are counted from the same method's conduction edge in the perfect cell, with its atoms at rest, so a negative one is in the gap and a positive one in the band. A site that has no such form, as one that traps nothing, has no value. Two sites of a cell that give the same values, as where they lead to one form, count once. The methods share their sites, so they can agree on a difference that is only the sites' scatter, and the margin is only about one standard error of a difference. From each method's conduction edge, 29 levels lay on average 0.57 eV higher in r²SCAN than in the RPA with G₀W₀'s edge, and 0.40 higher in HSE06 (19 and 14% of G₀W₀'s gap). DD-PBE0's and HISS's differed from the RPA's by 2 and 5% of it (root mean squares), though their gaps are 17% wider. In a larger sample r²SCAN's offset from the RPA was about 60% greater in Ga₂O₃ than in In-rich films, and HSE06's 35% (from seven and eight levels), so both probably understate a fall in levels with Ga. Shallow forms may ionise in a larger cell, and are commonest in films with little Ga. We found no measured thermodynamic level or formation energy of this defect in an amorphous film, so those and their trends with composition are unchecked. In crystalline ZnO, each method makes the vacancy deep, with no stable +1 charge, as is observed. Its filled level's depth there was 32% (1.0 eV) less than its absorption peak's energy in HSE06, which misses our bar of 0.8 eV, and 9 to 11% less in DD-PBE0 and HISS. With no bar set, 53 neutral vacancies' filled levels in amorphous InGaZnO₄ were compared with the mean optical depths of states in two sorts of transistor, which were put down to vacancies only by comparison with DFT. On average HSE06's were 17 and 31% too shallow, DD-PBE0's 36 and 13% too deep, and HISS's within 15%. HSE06's gap of amorphous InGaZnO₄ is 21% under measured ones, and DD-PBE0's and HISS's are 8 to 9% over."], "members": [{"member": "In:Ga:Zn = 1:0:0, cooled at 30 K/ps", "note": "Over 21 of 28 sites, with a standard error of about 0.08. At 1 of the film's sites the form at charge 0 lies over 1 eV above another trap that its search found, and such sites raise the mean. At 15 of those 21 sites it rests on a form that is shallow in r²SCAN, with a filled level over the conduction edge or within 0.3 eV of it, and half or more of such forms ionised in a larger cell.", "r²SCAN": 3.42, "HSE06": 3.22, "DD-PBE0": 3.24, "HISS": 3.73}, {"member": "In:Ga:Zn = 3:1:0, cooled at 10 K/ps", "note": "Over 26 of 32 sites, with a standard error of about 0.08. At 10 of those 26 sites it rests on a form that is shallow in r²SCAN, with a filled level over the conduction edge or within 0.3 eV of it, and half or more of such forms ionised in a larger cell.", "r²SCAN": 3.73, "HSE06": 3.51, "DD-PBE0": 3.55, "HISS": 3.99, "HSE06, relaxed": 3.5}, {"member": "In:Ga:Zn = 2:1:0, cooled at 10 K/ps", "note": "Over 27 of 32 sites, with a standard error of about 0.09. At 1 of the film's sites the form at charge 0 lies over 1 eV above another trap that its search found, and such sites raise the mean. At 7 of those 27 sites it rests on a form that is shallow in r²SCAN, with a filled level over the conduction edge or within 0.3 eV of it, and half or more of such forms ionised in a larger cell.", "r²SCAN": 3.72, "HSE06": 3.51, "DD-PBE0": 3.55, "HISS": 3.98, "HSE06, relaxed": 3.51}, {"member": "In:Ga:Zn = 1:1:0, cooled at 10 K/ps", "note": "Over 31 of 32 sites, with a standard error of about 0.09. At 1 of those 31 sites it rests on a form that is shallow in r²SCAN, with a filled level over the conduction edge or within 0.3 eV of it, and half or more of such forms ionised in a larger cell.", "r²SCAN": 3.74, "HSE06": 3.56, "DD-PBE0": 3.63, "HISS": 4.05, "HSE06, relaxed": 3.55}, {"member": "In:Ga:Zn = 1:2:0, cooled at 10 K/ps", "note": "Over 32 of 32 sites, with a standard error of about 0.07. At 1 of those 32 sites it rests on a form that is shallow in r²SCAN, with a filled level over the conduction edge or within 0.3 eV of it, and half or more of such forms ionised in a larger cell.", "r²SCAN": 3.83, "HSE06": 3.61, "DD-PBE0": 3.68, "HISS": 4.0, "HSE06, relaxed": 3.6}, {"member": "In:Ga:Zn = 1:5:0, cooled at 10 K/ps", "note": "Over 32 of 32 sites, with a standard error of about 0.06.", "r²SCAN": 4.04, "HSE06": 3.86, "DD-PBE0": 3.95, "HISS": 4.24, "HSE06, relaxed": 3.85}, {"member": "In:Ga:Zn = 0:1:0, cooled at 10 K/ps", "note": "Over 32 of 32 sites, with a standard error of about 0.07.", "r²SCAN": 4.11, "HSE06": 3.92, "DD-PBE0": 4.03, "HISS": 4.3, "HSE06, relaxed": 3.92}], "agreement": {"margin": 0.13, "all methods": {"on_each_member's_sign": {"agree": 7, "disagree": 0}, "on_each_pair's_order": {"agree": 14, "disagree": 0, "too_close_to_tell": 7}}, "HSE06 against r²SCAN": {"on_each_member's_sign": {"agree": 7, "disagree": 0}, "on_each_pair's_order": {"agree": 14, "disagree": 0, "too_close_to_tell": 7}, "mean_difference": -0.2, "mean_absolute_difference_as_percent_of_the_mean_size": 5.3, "mean_absolute_difference_in_changes_between_members_as_percent_of_their_mean_size": 7.8}, "DD-PBE0 against r²SCAN": {"on_each_member's_sign": {"agree": 7, "disagree": 0}, "on_each_pair's_order": {"agree": 14, "disagree": 0, "too_close_to_tell": 7}, "mean_difference": -0.137, "mean_absolute_difference_as_percent_of_the_mean_size": 3.6, "mean_absolute_difference_in_changes_between_members_as_percent_of_their_mean_size": 19.2}, "HISS against r²SCAN": {"on_each_member's_sign": {"agree": 7, "disagree": 0}, "on_each_pair's_order": {"agree": 14, "disagree": 0, "too_close_to_tell": 7}, "mean_difference": 0.243, "mean_absolute_difference_as_percent_of_the_mean_size": 6.4, "mean_absolute_difference_in_changes_between_members_as_percent_of_their_mean_size": 25.6}, "HSE06, relaxed against r²SCAN": {"on_each_member's_sign": {"agree": 6, "disagree": 0}, "on_each_pair's_order": {"agree": 8, "disagree": 0, "too_close_to_tell": 7}, "mean_difference": -0.207, "mean_absolute_difference_as_percent_of_the_mean_size": 5.4, "mean_absolute_difference_in_changes_between_members_as_percent_of_their_mean_size": 11.4}}}, {"quantity": "the mean over sites of the trapped electrons' Kohn–Sham level, where it's the highest filled one, at charge 0, from the conduction edge, in eV", "methods_and_checks": ["Plane-wave PAW DFT, in periodic amorphous cells of about 72 metal atoms that a learned potential quenched and r²SCAN relaxed. r²SCAN found the structures, and the hybrids are single points there. DD-PBE0 has 1/ε∞ of exact exchange, and HISS is a double range-separated hybrid. \"HSE06, relaxed\" is no single point, but has each structure converged again in HSE06. At each charge DFT relaxed starting structures about the site, and for a full shell that stayed there a learned potential proposed more. The lowest form at the site was taken, which needn't be the lowest in the cell. Where hops were searched, it then settled, step by step, into any lower minimum that it reaches with its electrons kept, either over less than 0.2 eV or, if that minimum is no hop away, by a way no higher than its lowest hop. Values are for the settled form unless they say otherwise. A vacancy lies at that O site of the perfect film which is left over when all O are matched to those by the least movement, so it can move while trapped electrons stay on some of the same metals. An ionised one often settles at another site, and its main level then includes that move. Annealing, which wasn't done, would let an ionised one find lower sites and the glass close up further about it, and so raise its levels. A formation energy has the Fermi level at the conduction edge, counts O from ½O₂ and H from ½H₂ at rest, and has Kumagai and Oba's correction for a charge's images. A level (q/q′) is the Fermi level at which those charges tie. Levels are counted from the same method's conduction edge in the perfect cell, with its atoms at rest, so a negative one is in the gap and a positive one in the band. A site that has no such form, as one that traps nothing, has no value. Two sites of a cell that give the same values, as where they lead to one form, count once. The methods share their sites, so they can agree on a difference that is only the sites' scatter, and the margin is only about one standard error of a difference. From each method's conduction edge, 29 levels lay on average 0.57 eV higher in r²SCAN than in the RPA with G₀W₀'s edge, and 0.40 higher in HSE06 (19 and 14% of G₀W₀'s gap). DD-PBE0's and HISS's differed from the RPA's by 2 and 5% of it (root mean squares), though their gaps are 17% wider. In a larger sample r²SCAN's offset from the RPA was about 60% greater in Ga₂O₃ than in In-rich films, and HSE06's 35% (from seven and eight levels), so both probably understate a fall in levels with Ga. Shallow forms may ionise in a larger cell, and are commonest in films with little Ga. We found no measured thermodynamic level or formation energy of this defect in an amorphous film, so those and their trends with composition are unchecked. In crystalline ZnO, each method makes the vacancy deep, with no stable +1 charge, as is observed. Its filled level's depth there was 32% (1.0 eV) less than its absorption peak's energy in HSE06, which misses our bar of 0.8 eV, and 9 to 11% less in DD-PBE0 and HISS. With no bar set, 53 neutral vacancies' filled levels in amorphous InGaZnO₄ were compared with the mean optical depths of states in two sorts of transistor, which were put down to vacancies only by comparison with DFT. On average HSE06's were 17 and 31% too shallow, DD-PBE0's 36 and 13% too deep, and HISS's within 15%. HSE06's gap of amorphous InGaZnO₄ is 21% under measured ones, and DD-PBE0's and HISS's are 8 to 9% over."], "members": [{"member": "In:Ga:Zn = 1:0:0, cooled at 30 K/ps", "note": "Over 21 of 28 sites, with a standard error of about 0.07. It leaves out any site whose level is buried in the valence band in one of these methods, and so may be too shallow. At 15 of those 21 sites it rests on a form that is shallow in r²SCAN, with a filled level over the conduction edge or within 0.3 eV of it, and half or more of such forms ionised in a larger cell.", "r²SCAN": -0.23, "HSE06": -0.65, "DD-PBE0": -1.23, "HISS": -1.06}, {"member": "In:Ga:Zn = 3:1:0, cooled at 10 K/ps", "note": "Over 26 of 32 sites, with a standard error of about 0.07. It leaves out any site whose level is buried in the valence band in one of these methods, and so may be too shallow. At 10 of those 26 sites it rests on a form that is shallow in r²SCAN, with a filled level over the conduction edge or within 0.3 eV of it, and half or more of such forms ionised in a larger cell.", "r²SCAN": -0.48, "HSE06": -0.97, "DD-PBE0": -1.65, "HISS": -1.45, "HSE06, relaxed": -1.11}, {"member": "In:Ga:Zn = 2:1:0, cooled at 10 K/ps", "note": "Over 27 of 32 sites, with a standard error of about 0.07. It leaves out any site whose level is buried in the valence band in one of these methods, and so may be too shallow. At 7 of those 27 sites it rests on a form that is shallow in r²SCAN, with a filled level over the conduction edge or within 0.3 eV of it, and half or more of such forms ionised in a larger cell.", "r²SCAN": -0.52, "HSE06": -1.02, "DD-PBE0": -1.73, "HISS": -1.51, "HSE06, relaxed": -1.16}, {"member": "In:Ga:Zn = 1:1:0, cooled at 10 K/ps", "note": "Over 31 of 32 sites, with a standard error of about 0.08. It leaves out any site whose level is buried in the valence band in one of these methods, and so may be too shallow. At 1 of those 31 sites it rests on a form that is shallow in r²SCAN, with a filled level over the conduction edge or within 0.3 eV of it, and half or more of such forms ionised in a larger cell.", "r²SCAN": -0.85, "HSE06": -1.43, "DD-PBE0": -2.27, "HISS": -1.97, "HSE06, relaxed": -1.53}, {"member": "In:Ga:Zn = 1:2:0, cooled at 10 K/ps", "note": "Over 32 of 32 sites, with a standard error of about 0.08. It leaves out any site whose level is buried in the valence band in one of these methods, and so may be too shallow. At 1 of those 32 sites it rests on a form that is shallow in r²SCAN, with a filled level over the conduction edge or within 0.3 eV of it, and half or more of such forms ionised in a larger cell.", "r²SCAN": -1.1, "HSE06": -1.75, "DD-PBE0": -2.67, "HISS": -2.34, "HSE06, relaxed": -1.82}, {"member": "In:Ga:Zn = 1:5:0, cooled at 10 K/ps", "note": "Over 31 of 32 sites, with a standard error of about 0.07. It leaves out any site whose level is buried in the valence band in one of these methods, and so may be too shallow.", "r²SCAN": -1.33, "HSE06": -2.01, "DD-PBE0": -3.06, "HISS": -2.63, "HSE06, relaxed": -2.06}, {"member": "In:Ga:Zn = 0:1:0, cooled at 10 K/ps", "note": "Over 29 of 32 sites, with a standard error of about 0.07. It leaves out any site whose level is buried in the valence band in one of these methods, and so may be too shallow.", "r²SCAN": -1.72, "HSE06": -2.47, "DD-PBE0": -3.61, "HISS": -3.14, "HSE06, relaxed": -2.49}], "agreement": {"margin": 0.11, "all methods": {"on_each_member's_sign": {"agree": 7, "disagree": 0}, "on_each_pair's_order": {"agree": 20, "disagree": 0, "too_close_to_tell": 1}}, "HSE06 against r²SCAN": {"on_each_member's_sign": {"agree": 7, "disagree": 0}, "on_each_pair's_order": {"agree": 20, "disagree": 0, "too_close_to_tell": 1}, "mean_difference": -0.581, "mean_absolute_difference_as_percent_of_the_mean_size": 65.3, "mean_absolute_difference_in_changes_between_members_as_percent_of_their_mean_size": 22.5}, "DD-PBE0 against r²SCAN": {"on_each_member's_sign": {"agree": 7, "disagree": 0}, "on_each_pair's_order": {"agree": 20, "disagree": 0, "too_close_to_tell": 1}, "mean_difference": -1.43, "mean_absolute_difference_as_percent_of_the_mean_size": 160.4, "mean_absolute_difference_in_changes_between_members_as_percent_of_their_mean_size": 61.5}, "HISS against r²SCAN": {"on_each_member's_sign": {"agree": 7, "disagree": 0}, "on_each_pair's_order": {"agree": 20, "disagree": 0, "too_close_to_tell": 1}, "mean_difference": -1.12, "mean_absolute_difference_as_percent_of_the_mean_size": 126.3, "mean_absolute_difference_in_changes_between_members_as_percent_of_their_mean_size": 39.7}, "HSE06, relaxed against r²SCAN": {"on_each_member's_sign": {"agree": 6, "disagree": 0}, "on_each_pair's_order": {"agree": 14, "disagree": 0, "too_close_to_tell": 1}, "mean_difference": -0.695, "mean_absolute_difference_as_percent_of_the_mean_size": 69.5, "mean_absolute_difference_in_changes_between_members_as_percent_of_their_mean_size": 11.4}}}, {"quantity": "the mean over sites of the barrier of the lowest hop found at charge +2 (the vacancy moves), in eV", "methods_and_checks": ["Plane-wave PAW DFT, in periodic amorphous cells of about 72 metal atoms that a learned potential quenched and r²SCAN relaxed. r²SCAN found the structures, and the hybrids are single points there. DD-PBE0 has 1/ε∞ of exact exchange, and HISS is a double range-separated hybrid. \"HSE06, relaxed\" is no single point, but has each structure converged again in HSE06. At each charge DFT relaxed starting structures about the site, and for a full shell that stayed there a learned potential proposed more. The lowest form at the site was taken, which needn't be the lowest in the cell. Where hops were searched, it then settled, step by step, into any lower minimum that it reaches with its electrons kept, either over less than 0.2 eV or, if that minimum is no hop away, by a way no higher than its lowest hop. Values are for the settled form unless they say otherwise. A vacancy lies at that O site of the perfect film which is left over when all O are matched to those by the least movement, so it can move while trapped electrons stay on some of the same metals. An ionised one often settles at another site, and its main level then includes that move. Annealing, which wasn't done, would let an ionised one find lower sites and the glass close up further about it, and so raise its levels. A hop moves an O or H by over 1.5 Å to another site, or changes what an H is bonded to. It keeps any trapped electrons at every minimum and saddle on its way, and in r²SCAN has a barrier back of at least 0.15 eV. Its barrier is r²SCAN's highest saddle over the start, with no zero-point energy or correction for images. Where it has several, those within 0.1 eV of that one were tested too, and some lower ones, as where its prefactor is large. Its rate adds the waiting time over any of them that lengthens the wait by a quarter or more in some method. An untested one may still be the slowest. A rate is along that one way, and counts no time in any minimum but the start. A hop's end may fall further. A single hop may be undone, so these aren't the activation energies of diffusion. A hop is a site's lowest of its sort in r²SCAN, even where the defect would sooner ionise. A site has no value where none of that sort was converged, and may have none where its search suggests a lower one, so those that have one needn't be typical. Nor has it one in a method in which the hop is shallow, with a filled level at its start or a counted saddle over the conduction edge or within 0.3 eV of it. Two sites of a cell that give the same values, as where they lead to one form, count once. The methods share their sites, so they can agree on a difference that is only the sites' scatter, and the margin is only about one standard error of a difference. Against the RPA at the same structures, 36 barriers of defects with H were on average 12% lower in r²SCAN, and 7 to 8% in HSE06 and DD-PBE0, while HISS's scattered by 12%. For 24 of bare vacancies, the root mean square difference was 5% in HSE06 and DD-PBE0, 10% in r²SCAN and 14% in HISS. Converged again in cells eight times as large, in r²SCAN at the lower cutoff, 61 barriers moved by 0.10 eV (root mean square; 12% of their mean), and most where the defect rearranges the film widely. Nine more had saddles whose filled level lay over r²SCAN's conduction edge or within 0.3 eV of it, and at least four of those ionised. Even with their electrons kept at the defect, the nine fell by 25% on average (17% in HSE06 at those structures), and two by over 75%. We found no measured barrier or rate that is known to be this defect's, so these values are unchecked. Models of films' anneals and transistors' drift that were built on like calculations have missed their tests against measurements."], "members": [{"member": "In:Ga:Zn = 1:0:0, cooled at 30 K/ps", "note": "Over 25 of 28 sites, with a standard error of about 0.06.", "r²SCAN": 0.56, "HSE06": 0.59, "DD-PBE0": 0.59, "HISS": 0.64, "HSE06, relaxed": 0.58}, {"member": "In:Ga:Zn = 3:1:0, cooled at 10 K/ps", "note": "Over 27 of 32 sites, with a standard error of about 0.05.", "r²SCAN": 0.5, "HSE06": 0.5, "DD-PBE0": 0.51, "HISS": 0.53, "HSE06, relaxed": 0.5}, {"member": "In:Ga:Zn = 2:1:0, cooled at 10 K/ps", "note": "Over 27 of 32 sites, with a standard error of about 0.06.", "r²SCAN": 0.55, "HSE06": 0.57, "DD-PBE0": 0.57, "HISS": 0.61, "HSE06, relaxed": 0.57}, {"member": "In:Ga:Zn = 1:1:0, cooled at 10 K/ps", "note": "Over 29 of 32 sites, with a standard error of about 0.06.", "r²SCAN": 0.64, "HSE06": 0.67, "DD-PBE0": 0.67, "HISS": 0.71, "HSE06, relaxed": 0.67}, {"member": "In:Ga:Zn = 1:2:0, cooled at 10 K/ps", "note": "Over 29 of 32 sites, with a standard error of about 0.07.", "r²SCAN": 0.66, "HSE06": 0.69, "DD-PBE0": 0.71, "HISS": 0.77, "HSE06, relaxed": 0.69}, {"member": "In:Ga:Zn = 1:5:0, cooled at 10 K/ps", "note": "Over 31 of 32 sites, with a standard error of about 0.08.", "r²SCAN": 0.7, "HSE06": 0.74, "DD-PBE0": 0.76, "HISS": 0.8, "HSE06, relaxed": 0.74}, {"member": "In:Ga:Zn = 0:1:0, cooled at 10 K/ps", "note": "Over 31 of 32 sites, with a standard error of about 0.05.", "r²SCAN": 0.56, "HSE06": 0.56, "DD-PBE0": 0.57, "HISS": 0.56, "HSE06, relaxed": 0.56}], "agreement": {"margin": 0.12, "all methods": {"on_each_member's_sign": {"agree": 7, "disagree": 0}, "on_each_pair's_order": {"agree": 6, "disagree": 0, "too_close_to_tell": 15}}, "HSE06 against r²SCAN": {"on_each_member's_sign": {"agree": 7, "disagree": 0}, "on_each_pair's_order": {"agree": 6, "disagree": 0, "too_close_to_tell": 15}, "mean_difference": 0.0214, "mean_absolute_difference_as_percent_of_the_mean_size": 3.6, "mean_absolute_difference_in_changes_between_members_as_percent_of_their_mean_size": null}, "DD-PBE0 against r²SCAN": {"on_each_member's_sign": {"agree": 7, "disagree": 0}, "on_each_pair's_order": {"agree": 6, "disagree": 0, "too_close_to_tell": 15}, "mean_difference": 0.03, "mean_absolute_difference_as_percent_of_the_mean_size": 5.0, "mean_absolute_difference_in_changes_between_members_as_percent_of_their_mean_size": null}, "HISS against r²SCAN": {"on_each_member's_sign": {"agree": 7, "disagree": 0}, "on_each_pair's_order": {"agree": 6, "disagree": 0, "too_close_to_tell": 15}, "mean_difference": 0.0643, "mean_absolute_difference_as_percent_of_the_mean_size": 10.8, "mean_absolute_difference_in_changes_between_members_as_percent_of_their_mean_size": null}, "HSE06, relaxed against r²SCAN": {"on_each_member's_sign": {"agree": 7, "disagree": 0}, "on_each_pair's_order": {"agree": 6, "disagree": 0, "too_close_to_tell": 15}, "mean_difference": 0.02, "mean_absolute_difference_as_percent_of_the_mean_size": 3.4, "mean_absolute_difference_in_changes_between_members_as_percent_of_their_mean_size": null}}}, {"quantity": "the mean over sites of log10 of the rate per second of the lowest hop found at charge +2 (the vacancy moves), at 400 °C", "methods_and_checks": ["Plane-wave PAW DFT, in periodic amorphous cells of about 72 metal atoms that a learned potential quenched and r²SCAN relaxed. r²SCAN found the structures, and the hybrids are single points there. DD-PBE0 has 1/ε∞ of exact exchange, and HISS is a double range-separated hybrid. \"HSE06, relaxed\" is no single point, but has each structure converged again in HSE06. At each charge DFT relaxed starting structures about the site, and for a full shell that stayed there a learned potential proposed more. The lowest form at the site was taken, which needn't be the lowest in the cell. Where hops were searched, it then settled, step by step, into any lower minimum that it reaches with its electrons kept, either over less than 0.2 eV or, if that minimum is no hop away, by a way no higher than its lowest hop. Values are for the settled form unless they say otherwise. A vacancy lies at that O site of the perfect film which is left over when all O are matched to those by the least movement, so it can move while trapped electrons stay on some of the same metals. An ionised one often settles at another site, and its main level then includes that move. Annealing, which wasn't done, would let an ionised one find lower sites and the glass close up further about it, and so raise its levels. A hop moves an O or H by over 1.5 Å to another site, or changes what an H is bonded to. It keeps any trapped electrons at every minimum and saddle on its way, and in r²SCAN has a barrier back of at least 0.15 eV. Its barrier is r²SCAN's highest saddle over the start, with no zero-point energy or correction for images. Where it has several, those within 0.1 eV of that one were tested too, and some lower ones, as where its prefactor is large. Its rate adds the waiting time over any of them that lengthens the wait by a quarter or more in some method. An untested one may still be the slowest. A rate is along that one way, and counts no time in any minimum but the start. A hop's end may fall further. A single hop may be undone, so these aren't the activation energies of diffusion. A hop is a site's lowest of its sort in r²SCAN, even where the defect would sooner ionise. A site has no value where none of that sort was converged, and may have none where its search suggests a lower one, so those that have one needn't be typical. Nor has it one in a method in which the hop is shallow, with a filled level at its start or a counted saddle over the conduction edge or within 0.3 eV of it. Rates are from harmonic transition-state theory with quantum modes and no thermal expansion, times Skodje and Truhlar's tunnelling factor for a parabolic barrier. A prefactor is one saddle's rate divided by exp(−barrier/kT), so it includes the zero-point energy, which the barrier leaves out. Every method's rate has r²SCAN's prefactor, in which any other mode within 15 cm⁻¹ of zero counts as 15. Two sites of a cell that give the same values, as where they lead to one form, count once. The methods share their sites, so they can agree on a difference that is only the sites' scatter, and the margin is only about one standard error of a difference. Against the RPA at the same structures, 36 barriers of defects with H were on average 12% lower in r²SCAN, and 7 to 8% in HSE06 and DD-PBE0, while HISS's scattered by 12%. For 24 of bare vacancies, the root mean square difference was 5% in HSE06 and DD-PBE0, 10% in r²SCAN and 14% in HISS. Converged again in cells eight times as large, in r²SCAN at the lower cutoff, 61 barriers moved by 0.10 eV (root mean square; 12% of their mean), and most where the defect rearranges the film widely. Nine more had saddles whose filled level lay over r²SCAN's conduction edge or within 0.3 eV of it, and at least four of those ionised. Even with their electrons kept at the defect, the nine fell by 25% on average (17% in HSE06 at those structures), and two by over 75%. We found no measured barrier or rate that is known to be this defect's, so these values are unchecked. Models of films' anneals and transistors' drift that were built on like calculations have missed their tests against measurements."], "members": [{"member": "In:Ga:Zn = 1:0:0, cooled at 30 K/ps", "note": "Over 25 of 28 sites, with a standard error of about 0.44.", "r²SCAN": 8.6, "HSE06": 8.4, "DD-PBE0": 8.4, "HISS": 8.0, "HSE06, relaxed": 8.4}, {"member": "In:Ga:Zn = 3:1:0, cooled at 10 K/ps", "note": "Over 27 of 32 sites, with a standard error of about 0.33. At 1 of the 32 sites the hop is too fast for the theory in some method, and the mean takes its formula's rate all the same, up to kT/h.", "r²SCAN": 9.1, "HSE06": 9.0, "DD-PBE0": 9.0, "HISS": 8.7, "HSE06, relaxed": 9.1}, {"member": "In:Ga:Zn = 2:1:0, cooled at 10 K/ps", "note": "Over 27 of 32 sites, with a standard error of about 0.43. At 2 of the 32 sites the hop is too fast for the theory in some method, and the mean takes its formula's rate all the same, up to kT/h.", "r²SCAN": 9.0, "HSE06": 8.8, "DD-PBE0": 8.8, "HISS": 8.4, "HSE06, relaxed": 8.8}, {"member": "In:Ga:Zn = 1:1:0, cooled at 10 K/ps", "note": "Over 27 of 32 sites, with a standard error of about 0.45.", "r²SCAN": 8.3, "HSE06": 8.1, "DD-PBE0": 8.1, "HISS": 7.7, "HSE06, relaxed": 8.1}, {"member": "In:Ga:Zn = 1:2:0, cooled at 10 K/ps", "note": "Over 28 of 32 sites, with a standard error of about 0.50. At 2 of the 32 sites the hop is too fast for the theory in some method, and the mean takes its formula's rate all the same, up to kT/h.", "r²SCAN": 8.1, "HSE06": 7.8, "DD-PBE0": 7.7, "HISS": 7.2, "HSE06, relaxed": 7.8}, {"member": "In:Ga:Zn = 1:5:0, cooled at 10 K/ps", "note": "Over 31 of 32 sites, with a standard error of about 0.59. At 1 of the 32 sites the hop is too fast for the theory in some method, and the mean takes its formula's rate all the same, up to kT/h.", "r²SCAN": 7.7, "HSE06": 7.4, "DD-PBE0": 7.2, "HISS": 6.8, "HSE06, relaxed": 7.4}, {"member": "In:Ga:Zn = 0:1:0, cooled at 10 K/ps", "note": "Over 29 of 32 sites, with a standard error of about 0.38.", "r²SCAN": 8.4, "HSE06": 8.4, "DD-PBE0": 8.4, "HISS": 8.4, "HSE06, relaxed": 8.4}], "agreement": {"margin": 0.84, "all methods": {"on_each_member's_sign": {"agree": 7, "disagree": 0}, "on_each_pair's_order": {"agree": 5, "disagree": 0, "too_close_to_tell": 16}}, "HSE06 against r²SCAN": {"on_each_member's_sign": {"agree": 7, "disagree": 0}, "on_each_pair's_order": {"agree": 5, "disagree": 0, "too_close_to_tell": 16}, "mean_difference": -0.186, "mean_absolute_difference_as_percent_of_the_mean_size": 2.2, "mean_absolute_difference_in_changes_between_members_as_percent_of_their_mean_size": null}, "DD-PBE0 against r²SCAN": {"on_each_member's_sign": {"agree": 7, "disagree": 0}, "on_each_pair's_order": {"agree": 5, "disagree": 0, "too_close_to_tell": 16}, "mean_difference": -0.229, "mean_absolute_difference_as_percent_of_the_mean_size": 2.7, "mean_absolute_difference_in_changes_between_members_as_percent_of_their_mean_size": null}, "HISS against r²SCAN": {"on_each_member's_sign": {"agree": 7, "disagree": 0}, "on_each_pair's_order": {"agree": 5, "disagree": 0, "too_close_to_tell": 16}, "mean_difference": -0.571, "mean_absolute_difference_as_percent_of_the_mean_size": 6.8, "mean_absolute_difference_in_changes_between_members_as_percent_of_their_mean_size": null}, "HSE06, relaxed against r²SCAN": {"on_each_member's_sign": {"agree": 7, "disagree": 0}, "on_each_pair's_order": {"agree": 5, "disagree": 0, "too_close_to_tell": 16}, "mean_difference": -0.171, "mean_absolute_difference_as_percent_of_the_mean_size": 2.0, "mean_absolute_difference_in_changes_between_members_as_percent_of_their_mean_size": null}}}, {"quantity": "the mean over sites of the barrier of the lowest hop found at charge 0 (the vacancy moves), in eV", "methods_and_checks": ["Plane-wave PAW DFT, in periodic amorphous cells of about 72 metal atoms that a learned potential quenched and r²SCAN relaxed. r²SCAN found the structures, and the hybrids are single points there. DD-PBE0 has 1/ε∞ of exact exchange, and HISS is a double range-separated hybrid. \"HSE06, relaxed\" is no single point, but has each structure converged again in HSE06. At each charge DFT relaxed starting structures about the site, and for a full shell that stayed there a learned potential proposed more. The lowest form at the site was taken, which needn't be the lowest in the cell. Where hops were searched, it then settled, step by step, into any lower minimum that it reaches with its electrons kept, either over less than 0.2 eV or, if that minimum is no hop away, by a way no higher than its lowest hop. Values are for the settled form unless they say otherwise. A vacancy lies at that O site of the perfect film which is left over when all O are matched to those by the least movement, so it can move while trapped electrons stay on some of the same metals. An ionised one often settles at another site, and its main level then includes that move. Annealing, which wasn't done, would let an ionised one find lower sites and the glass close up further about it, and so raise its levels. A hop moves an O or H by over 1.5 Å to another site, or changes what an H is bonded to. It keeps any trapped electrons at every minimum and saddle on its way, and in r²SCAN has a barrier back of at least 0.15 eV. Its barrier is r²SCAN's highest saddle over the start, with no zero-point energy or correction for images. Where it has several, those within 0.1 eV of that one were tested too, and some lower ones, as where its prefactor is large. Its rate adds the waiting time over any of them that lengthens the wait by a quarter or more in some method. An untested one may still be the slowest. A rate is along that one way, and counts no time in any minimum but the start. A hop's end may fall further. A single hop may be undone, so these aren't the activation energies of diffusion. A hop is a site's lowest of its sort in r²SCAN, even where the defect would sooner ionise. A site has no value where none of that sort was converged, and may have none where its search suggests a lower one, so those that have one needn't be typical. Nor has it one in a method in which the hop is shallow, with a filled level at its start or a counted saddle over the conduction edge or within 0.3 eV of it. Two sites of a cell that give the same values, as where they lead to one form, count once. The methods share their sites, so they can agree on a difference that is only the sites' scatter, and the margin is only about one standard error of a difference. Against the RPA at the same structures, 36 barriers of defects with H were on average 12% lower in r²SCAN, and 7 to 8% in HSE06 and DD-PBE0, while HISS's scattered by 12%. For 24 of bare vacancies, the root mean square difference was 5% in HSE06 and DD-PBE0, 10% in r²SCAN and 14% in HISS. Converged again in cells eight times as large, in r²SCAN at the lower cutoff, 61 barriers moved by 0.10 eV (root mean square; 12% of their mean), and most where the defect rearranges the film widely. Nine more had saddles whose filled level lay over r²SCAN's conduction edge or within 0.3 eV of it, and at least four of those ionised. Even with their electrons kept at the defect, the nine fell by 25% on average (17% in HSE06 at those structures), and two by over 75%. We found no measured barrier or rate that is known to be this defect's, so these values are unchecked. Models of films' anneals and transistors' drift that were built on like calculations have missed their tests against measurements."], "members": [{"member": "In:Ga:Zn = 1:0:0, cooled at 30 K/ps", "note": "Over 4 of 28 sites, with a standard error of about 0.40. In r²SCAN the defect would probably ionise first at 4 of them, and the hop is shallow at 4 of them, where a larger cell would probably lower its barrier.", "DD-PBE0": 1.73}, {"member": "In:Ga:Zn = 3:1:0, cooled at 10 K/ps", "note": "Over 11 of 32 sites, with a standard error of about 0.21. In r²SCAN the defect would probably ionise first at 11 of them, and the hop is shallow at 11 of them, where a larger cell would probably lower its barrier.", "DD-PBE0": 1.87}, {"member": "In:Ga:Zn = 2:1:0, cooled at 10 K/ps", "note": "Over 16 of 32 sites, with a standard error of about 0.15. In r²SCAN the defect would probably ionise first at 16 of them, and the hop is shallow at 14 of them, where a larger cell would probably lower its barrier.", "DD-PBE0": 2.06}, {"member": "In:Ga:Zn = 1:1:0, cooled at 10 K/ps", "note": "Over 21 of 32 sites, with a standard error of about 0.14. In r²SCAN the defect would probably ionise first at 19 of them, and the hop is shallow at 18 of them, where a larger cell would probably lower its barrier.", "DD-PBE0": 1.87}, {"member": "In:Ga:Zn = 1:2:0, cooled at 10 K/ps", "note": "Over 17 of 32 sites, with a standard error of about 0.16. In r²SCAN the defect would probably ionise first at 15 of them, and the hop is shallow at 10 of them, where a larger cell would probably lower its barrier.", "DD-PBE0": 1.77, "HISS": 2.01}, {"member": "In:Ga:Zn = 1:5:0, cooled at 10 K/ps", "note": "Over 16 of 32 sites, with a standard error of about 0.16. In r²SCAN the defect would probably ionise first at 15 of them, and the hop is shallow at 12 of them, where a larger cell would probably lower its barrier.", "DD-PBE0": 2.23, "HSE06, relaxed": 2.04}, {"member": "In:Ga:Zn = 0:1:0, cooled at 10 K/ps", "note": "Over 21 of 32 sites, with a standard error of about 0.15. In r²SCAN the defect would probably ionise first at 15 of them, and the hop is shallow at 11 of them, where a larger cell would probably lower its barrier.", "DD-PBE0": 2.05, "HISS": 2.26, "HSE06, relaxed": 1.9}], "agreement": {"margin": 0.57, "all methods": {"on_each_member's_sign": {"agree": 3, "disagree": 0}, "on_each_pair's_order": {"agree": 0, "disagree": 0, "too_close_to_tell": 2}}, "HISS against DD-PBE0": {"on_each_member's_sign": {"agree": 2, "disagree": 0}, "on_each_pair's_order": {"agree": 0, "disagree": 0, "too_close_to_tell": 1}, "mean_difference": 0.225, "mean_absolute_difference_as_percent_of_the_mean_size": 11.8, "mean_absolute_difference_in_changes_between_members_as_percent_of_their_mean_size": null}, "HSE06, relaxed against DD-PBE0": {"on_each_member's_sign": {"agree": 2, "disagree": 0}, "on_each_pair's_order": {"agree": 0, "disagree": 0, "too_close_to_tell": 1}, "mean_difference": -0.17, "mean_absolute_difference_as_percent_of_the_mean_size": 7.9, "mean_absolute_difference_in_changes_between_members_as_percent_of_their_mean_size": null}}}, {"quantity": "the mean over sites of log10 of the rate per second of the lowest hop found at charge 0 (the vacancy moves), at 400 °C", "methods_and_checks": ["Plane-wave PAW DFT, in periodic amorphous cells of about 72 metal atoms that a learned potential quenched and r²SCAN relaxed. r²SCAN found the structures, and the hybrids are single points there. DD-PBE0 has 1/ε∞ of exact exchange, and HISS is a double range-separated hybrid. \"HSE06, relaxed\" is no single point, but has each structure converged again in HSE06. At each charge DFT relaxed starting structures about the site, and for a full shell that stayed there a learned potential proposed more. The lowest form at the site was taken, which needn't be the lowest in the cell. Where hops were searched, it then settled, step by step, into any lower minimum that it reaches with its electrons kept, either over less than 0.2 eV or, if that minimum is no hop away, by a way no higher than its lowest hop. Values are for the settled form unless they say otherwise. A vacancy lies at that O site of the perfect film which is left over when all O are matched to those by the least movement, so it can move while trapped electrons stay on some of the same metals. An ionised one often settles at another site, and its main level then includes that move. Annealing, which wasn't done, would let an ionised one find lower sites and the glass close up further about it, and so raise its levels. A hop moves an O or H by over 1.5 Å to another site, or changes what an H is bonded to. It keeps any trapped electrons at every minimum and saddle on its way, and in r²SCAN has a barrier back of at least 0.15 eV. Its barrier is r²SCAN's highest saddle over the start, with no zero-point energy or correction for images. Where it has several, those within 0.1 eV of that one were tested too, and some lower ones, as where its prefactor is large. Its rate adds the waiting time over any of them that lengthens the wait by a quarter or more in some method. An untested one may still be the slowest. A rate is along that one way, and counts no time in any minimum but the start. A hop's end may fall further. A single hop may be undone, so these aren't the activation energies of diffusion. A hop is a site's lowest of its sort in r²SCAN, even where the defect would sooner ionise. A site has no value where none of that sort was converged, and may have none where its search suggests a lower one, so those that have one needn't be typical. Nor has it one in a method in which the hop is shallow, with a filled level at its start or a counted saddle over the conduction edge or within 0.3 eV of it. Rates are from harmonic transition-state theory with quantum modes and no thermal expansion, times Skodje and Truhlar's tunnelling factor for a parabolic barrier. A prefactor is one saddle's rate divided by exp(−barrier/kT), so it includes the zero-point energy, which the barrier leaves out. Every method's rate has r²SCAN's prefactor, in which any other mode within 15 cm⁻¹ of zero counts as 15. Two sites of a cell that give the same values, as where they lead to one form, count once. The methods share their sites, so they can agree on a difference that is only the sites' scatter, and the margin is only about one standard error of a difference. Against the RPA at the same structures, 36 barriers of defects with H were on average 12% lower in r²SCAN, and 7 to 8% in HSE06 and DD-PBE0, while HISS's scattered by 12%. For 24 of bare vacancies, the root mean square difference was 5% in HSE06 and DD-PBE0, 10% in r²SCAN and 14% in HISS. Converged again in cells eight times as large, in r²SCAN at the lower cutoff, 61 barriers moved by 0.10 eV (root mean square; 12% of their mean), and most where the defect rearranges the film widely. Nine more had saddles whose filled level lay over r²SCAN's conduction edge or within 0.3 eV of it, and at least four of those ionised. Even with their electrons kept at the defect, the nine fell by 25% on average (17% in HSE06 at those structures), and two by over 75%. We found no measured barrier or rate that is known to be this defect's, so these values are unchecked. Models of films' anneals and transistors' drift that were built on like calculations have missed their tests against measurements."], "members": [{"member": "In:Ga:Zn = 1:0:0, cooled at 30 K/ps", "note": "Over 4 of 28 sites, with a standard error of about 2.70. In r²SCAN the defect would probably ionise first at 4 of them, and the hop is shallow at 4 of them, where a larger cell would probably lower its barrier.", "DD-PBE0": 0.3}, {"member": "In:Ga:Zn = 3:1:0, cooled at 10 K/ps", "note": "Over 10 of 32 sites, with a standard error of about 1.58. In r²SCAN the defect would probably ionise first at 10 of them, and the hop is shallow at 10 of them, where a larger cell would probably lower its barrier.", "DD-PBE0": -0.6}, {"member": "In:Ga:Zn = 2:1:0, cooled at 10 K/ps", "note": "Over 16 of 32 sites, with a standard error of about 1.10. In r²SCAN the defect would probably ionise first at 16 of them, and the hop is shallow at 14 of them, where a larger cell would probably lower its barrier.", "DD-PBE0": -2.0}, {"member": "In:Ga:Zn = 1:1:0, cooled at 10 K/ps", "note": "Over 21 of 32 sites, with a standard error of about 0.94. In r²SCAN the defect would probably ionise first at 19 of them, and the hop is shallow at 18 of them, where a larger cell would probably lower its barrier.", "DD-PBE0": 0.3}, {"member": "In:Ga:Zn = 1:2:0, cooled at 10 K/ps", "note": "Over 17 of 32 sites, with a standard error of about 1.12. In r²SCAN the defect would probably ionise first at 15 of them, and the hop is shallow at 10 of them, where a larger cell would probably lower its barrier.", "DD-PBE0": 0.5, "HISS": -1.3}, {"member": "In:Ga:Zn = 1:5:0, cooled at 10 K/ps", "note": "Over 16 of 32 sites, with a standard error of about 1.09. In r²SCAN the defect would probably ionise first at 15 of them, and the hop is shallow at 12 of them, where a larger cell would probably lower its barrier.", "DD-PBE0": -2.2, "HSE06, relaxed": -0.7}, {"member": "In:Ga:Zn = 0:1:0, cooled at 10 K/ps", "note": "Over 21 of 32 sites, with a standard error of about 1.03. In r²SCAN the defect would probably ionise first at 15 of them, and the hop is shallow at 11 of them, where a larger cell would probably lower its barrier.", "DD-PBE0": -1.4, "HISS": -3.0, "HSE06, relaxed": -0.3}], "agreement": {"margin": 3.82, "all methods": {"on_each_member's_sign": {"agree": 0, "disagree": 0, "too_close_to_tell": 3}, "on_each_pair's_order": {"agree": 0, "disagree": 0, "too_close_to_tell": 2}}, "HISS against DD-PBE0": {"on_each_member's_sign": {"agree": 0, "disagree": 0, "too_close_to_tell": 2}, "on_each_pair's_order": {"agree": 0, "disagree": 0, "too_close_to_tell": 1}, "mean_difference": -1.7, "mean_absolute_difference_as_percent_of_the_mean_size": null, "mean_absolute_difference_in_changes_between_members_as_percent_of_their_mean_size": null}, "HSE06, relaxed against DD-PBE0": {"on_each_member's_sign": {"agree": 0, "disagree": 0, "too_close_to_tell": 2}, "on_each_pair's_order": {"agree": 0, "disagree": 0, "too_close_to_tell": 1}, "mean_difference": 1.3, "mean_absolute_difference_as_percent_of_the_mean_size": null, "mean_absolute_difference_in_changes_between_members_as_percent_of_their_mean_size": null}}}]}